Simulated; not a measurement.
{"formula": "Cu3Ag7", "space_group": "Cm", "property": "orbital make-up of the electronic states", "method": {"name": "r²SCAN, with Löwdin's projections of the states", "program": "our DFT code", "known_error": "In our tests on 61 crystals, our DFT code and VASP agreed within 0.05 eV on a centre and 1 point on a share nine times in ten, but another choice of orbitals often changes a share by 10 to 60% of itself, and typically moves a centre by 0.1 eV, or by 0.3 for an early metal's d and 0.7 for a metal's p."}, "notes": ["Our DFT code projects the states on free atoms' orbitals, made orthogonal by Löwdin's method, and our own script averages over energy, so counts and shares are approximate.", "A shell's centre is the mean energy of the middle 80% of its filled states, over all its element's atoms, and its marks are the means around their 10% and 90% points. Its count includes its share of the bonds, so a formally empty shell has one too.", "Energies are from the Fermi level, and states are counted down to −12 eV. A shell may have gaps between its marks, so its centre is a mean and needn't be a level. Weight in a distant band can pull a mark far out, and the centre too.", "Densities of states are of both spins, and are converged to about 5%, except beside narrow peaks and in dips. Those at the Fermi level are averaged over about 0.1 eV, so beside a steep edge they take in its tail."], "caution": "Some of these results are doubtful; see the notes after them.", "values": {"filled_shells": {"Cu 3d": {"electrons_per_atom": 9.8, "centre_eV": -2.65, "lower_mark_eV": -4.2, "upper_mark_eV": -1.9}, "Ag 4d": {"electrons_per_atom": 9.9, "centre_eV": -4.88, "lower_mark_eV": -6.2, "upper_mark_eV": -3.3}}, "states_at_the_fermi_level_per_eV_per_atom": 0.26, "mean_states_per_eV_per_atom_in_ranges_from_the_fermi_level": {"−1.5 to 0 eV": 0.27, "−0.3 to 0 eV": 0.27, "0 to 0.3 eV": 0.27, "0 to 1.5 eV": 0.26}, "shares_at_the_fermi_level_percent": {"Ag 4d": 10, "Cu 3d": 10, "the rest": 80}, "states_at_the_fermi_level_per_eV_per_atom_of_its_element": {"Cu 3d": 0.084, "Ag 4d": 0.039}}, "structure": {"cell": {"a": 19.117, "b": 2.855, "c": 5.77, "beta": 98.7}, "sites": [["Cu", "2a", 0, 0, 0], ["Cu", "2a", -0.0001, 0, 0.5615], ["Cu", "2a", 0.4138, 0, 0.7383], ["Ag", "2a", 0.2037, 0, 0.6277], ["Ag", "2a", 0.2052, 0, 0.1372], ["Ag", "2a", 0.4201, 0, 0.24], ["Ag", "2a", 0.5884, 0, 0.3248], ["Ag", "2a", 0.5985, 0, 0.8308], ["Ag", "2a", 0.8142, 0, 0.9328], ["Ag", "2a", 0.8154, 0, 0.4434]], "relaxed_in": "r²SCAN", "starting_structure": "a calculated one from the Open Quantum Materials Database"}, "ground_state": {"method": "r²SCAN", "program": "our DFT code", "energy_above_hull_meV_per_atom": 63, "magnetic_order": "none"}, "notes_on_the_results": {"notes": ["Within 1.5 eV of the Fermi level the density of states, per eV and atom and averaged over about 0.1 eV, is highest (0.32) at the lower end of that range. Within 1.5 eV of the Fermi level it is lowest (0.24) at +1.40 eV.", "The rest of the states lies in shells that aren't named, such as most elements' outer s, or in no orbital, as between the atoms. At the Fermi level it is so large that the named shells are a poor description. Most metals' empty p shells aren't projected on, so their neighbours' counts and shares take in part of that weight.", "The remaining notes are on the crystal's structure and ground state.", "Another structure of this formula, one from OQMD in space group P4/mmm, lies 28 meV per atom below the crystal."]}, "run_times": {"this_property": ["Our DFT code, r²SCAN single point with density of states (10 atoms, 1,014 k-points, 6,348-point k-mesh for the density of states): 7.3 min on 16 vCPUs (Intel Xeon)."]}}